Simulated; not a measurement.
{"title": "On β-ZrF₄(100) with one added ZrF₄ unit, one Zr atom takes 2 C₂H₅ in exchange for the surface's halide", "sort": "ligand exchange", "process": "A model of a step in thermal atomic layer etching. Materials and reagents are varied systematically, so this pair needn't be a known or workable etch.", "surface": "β-ZrF₄(100) with one added ZrF₄ unit. The reacting atom is the added Zr. As prepared it has 6 F as neighbours, of which 2 F are terminal. But the starting surface here is a rebuilt form that a search found, 0.06 eV below the prepared one in r²SCAN+rVV10, in which the Zr atom has 6 F as neighbours.", "notation": "Each energy is that of its equation's right side less the left, so it's negative where energy is released. What isn't in square brackets is a gas.", "series": [{"series": "On fluorides and fluorinated surfaces, a metal atom takes 2 C₂H₅ in exchange for the surface's halide", "what_changes": "the surface", "here": "β-ZrF₄(100) with one added ZrF₄ unit"}, {"series": "On surfaces of ZrF₄, a metal atom takes 2 C₂H₅ in exchange for the surface's halide", "what_changes": "the face or the site", "here": "β-ZrF₄(100) with one added ZrF₄ unit"}, {"series": "On β-ZrF₄(100) with one added ZrF₄ unit, one Zr atom takes 2 of an anionic ligand in exchange for the surface's halide", "what_changes": "the ligand", "here": "C₂H₅"}, {"series": "On β-ZrF₄(100) with one added ZrF₄ unit, one Zr atom takes one C₂H₅ after another", "what_changes": "their number", "here": 2}], "method": {"slab": "The slab was cut from the crystal, at r²SCAN+rVV10's lattice, as a stoichiometric and nonpolar one whose ending the learned potential PET-MAD chose. Both its sides were relaxed in r²SCAN+rVV10 before its lowest atoms were held. One formula unit was then put on top, in the lowest place that the potential found, as a model of a rough surface. A search with that potential then led to a lower form of its top, which DFT confirmed and relaxed. For this record DFT relaxed all but the 54 held atoms of the slab's 165 (Zr₃₃F₁₃₂), in a periodic cell of 12.59 by 12.59 Å at 75° (1.54 nm²) that is 35 Å high.", "dft": "Plane-wave PAW DFT in our DFT code, with a cutoff of 570 eV (around which the plane waves fade out), the Γ point alone, Gaussian smearing of 0.02 eV and a dipole correction. Each gas is one molecule in a box, at the same cutoff. Structures were converged on r²SCAN+rVV10's own forces, to 0.03 eV/Å unless a doubt says otherwise, by our optimiser, in which a learned potential only chooses the next point. Each energy is then a single point with a search for lower electronic states, magnetic ones included. The values in HSE06-D3(BJ), rev-vdW-DF2, RPBE and ωB97M-V are such single points on r²SCAN+rVV10's structures, and not those methods' own minima or saddles. RPBE has no dispersion term, so can put a state that dispersion binds, as it does a large adsorbed molecule, far too high.", "search": "Each changed surface was searched with the potential PET-MAD-S 1.6, learned from r²SCAN without spin, with D3(BJ) added, in 144 to 480 relaxations from random starts, short hot dynamics, ligands placed anew and hops of anions. Only forms in which every ligand is whole and bonded to the reacting atom, and no other metal atom has moved by over 1.6 Å, were counted. Those counts include a deeper search, from new starts and with more moves of anions, for the surface with 2 C₂H₅ on its Zr atom and 2 F fewer and the surface without its Zr atom and 4 F. The vacancy was also searched without the limit on moves, which gained 0.1 eV at most. More starts were then made from these states' forms and their relatives' (with other ligands, or more or fewer, on this slab or a like one), and most were first relaxed and ranked with a second learned potential. Such a start led DFT to the given form of [the starting surface]. This record's counts and times leave out that ranking, and the starts that weren't kept. Molecules' shapes and spins were searched with the learned potential OrbMol-v2. DFT relaxed the lowest one or few of each, and its own lowest is given. A lower form may exist.", "crystal": "The bulk crystal is ZrF₄ in the space group C2/c, relaxed in r²SCAN+rVV10, with a 3×3×4 mesh of k-points."}, "known_errors": ["This sort missed our check against the temperatures at which chlorosilanes and TiCl₄ begin to etch fluoride powders, which tests only an order. Over 17 cases, the energy of an atom's whole removal from one flat face in r²SCAN+rVV10 put 28 of 38 like pairs (74%) in the measured order, where the mark was 75% and chance gives 50%. Those cases rest on seven slabs, and no other ligand or sort of surface was tested.", "A search with twice the effort and another seed led DFT to a form of one of the changed surfaces over 0.1 eV lower in 11 of 46 repeated cases (by up to 1.33 eV). Those repeats were made without any deeper search. On halides, slabs with 1.5 to 2.1 times the atoms changed 12 cases' energies by 0.076 eV on average (2.1% of their mean size), and by at most 0.22. VASP, on the same structures and where it found the same total moments, changed 26 cases' energies by 0.035 eV on average (1.3% of their mean size), and by at most 0.18. A finer k-mesh changed 24 cases' energies by 0.007 eV on average (0.2% of their mean size), and by at most 0.08.", "With two or more ligands on the atom, one search alone can miss a far lower form. ", "Molecules and crystals passed our check of the changes between like cases, against measured or tabulated enthalpies, which include the vibrations that these energies lack. r²SCAN+rVV10's mean errors, with their shares of the enthalpies' mean size, were 0.17 eV (5%) for 19 sublimations of halides, 0.10 eV (9%) for 13 gaseous dimers and adducts, 0.31 eV (33%) for 9 gas reactions that each exchange two to four F for Cl (half of it from InF₃ alone) and 0.33 eV (35%) for 4 reactions that form gaseous acetylacetonates. In the first two groups its values mostly lie above the enthalpies. On r²SCAN+rVV10's structures the four shares were 4, 8, 50 and 52% in HSE06-D3(BJ); 11, 10, 39 and 46% in rev-vdW-DF2; 43, 42, 41 and 53% in RPBE; 4, 5, 35 and 24% in ωB97M-V.", "Energies are electronic ones, extrapolated to no smearing, with no zero-point, thermal or entropy terms and no spin–orbit coupling. They hold for this slab and coverage, and the slab's size wasn't varied for this case.", "These are differences between minima. No barrier was calculated, nor any decomposition of the ligands, and each gas is the one written molecule, though some would condense or form larger ones."], "values": [{"quantity": "energy to take up the last ligand from its acid", "definition": "[the surface with 1 C₂H₅ on its Zr atom and 1 F fewer] + C₂H₆ → [the surface with 2 C₂H₅ on its Zr atom and 2 F fewer] + HF", "eV": {"r²SCAN+rVV10": 2.31, "HSE06-D3(BJ)": 2.2, "rev-vdW-DF2": 2.28, "RPBE": 2.63, "ωB97M-V": 2.27}, "agreement": "The 4 methods with dispersion agree on the sign, and span 0.11 eV, or 5% of r²SCAN+rVV10's value. RPBE, without dispersion, has the same sign as r²SCAN+rVV10."}, {"quantity": "energy for the atom to leave with its ligands", "definition": "[the surface with 2 C₂H₅ on its Zr atom and 2 F fewer] → [the surface without its Zr atom and 4 F] + ZrF₂(C₂H₅)₂", "eV": {"r²SCAN+rVV10": 2.62, "HSE06-D3(BJ)": 2.27, "rev-vdW-DF2": 1.89, "RPBE": -0.06, "ωB97M-V": 2.62}, "agreement": "The 4 methods with dispersion agree on the sign, and span 0.73 eV, or 28% of r²SCAN+rVV10's value. RPBE, without dispersion, has the opposite sign to r²SCAN+rVV10."}, {"quantity": "energy for the atom to leave as its plain halide", "definition": "[the starting surface] → [the surface without its Zr atom and 4 F] + ZrF₄", "eV": {"r²SCAN+rVV10": 2.1, "HSE06-D3(BJ)": 1.54, "rev-vdW-DF2": 1.21, "RPBE": -0.87, "ωB97M-V": 2.12}, "agreement": "The 4 methods with dispersion agree on the sign, and span 0.91 eV, or 43% of r²SCAN+rVV10's value. RPBE, without dispersion, has the opposite sign to r²SCAN+rVV10."}, {"quantity": "energy of the whole removal from this site", "definition": "[the starting surface] + 2 C₂H₆ → [the surface without its Zr atom and 4 F] + ZrF₂(C₂H₅)₂ + 2 HF", "eV": {"r²SCAN+rVV10": 7.07, "HSE06-D3(BJ)": 6.33, "rev-vdW-DF2": 6.11, "RPBE": 4.22, "ωB97M-V": 7.04}, "agreement": "The 4 methods with dispersion agree on the sign, and span 0.96 eV, or 14% of r²SCAN+rVV10's value. RPBE, without dispersion, has the same sign as r²SCAN+rVV10."}, {"quantity": "energy of the whole removal from the bulk crystal", "definition": "[one Zr atom's share of the bulk crystal] + 2 C₂H₆ → ZrF₂(C₂H₅)₂ + 2 HF", "eV": {"r²SCAN+rVV10": 7.56, "HSE06-D3(BJ)": 7.08, "rev-vdW-DF2": 6.79, "RPBE": 5.47, "ωB97M-V": 7.55}, "agreement": "The 4 methods with dispersion agree on the sign, and span 0.77 eV, or 10% of r²SCAN+rVV10's value. RPBE, without dispersion, has the same sign as r²SCAN+rVV10."}, {"quantity": "energy to take up the last ligand from another reagent", "definition": "[the surface with 1 C₂H₅ on its Zr atom and 1 F fewer] + Zn(C₂H₅)₂ → [the surface with 2 C₂H₅ on its Zr atom and 2 F fewer] + ZnF(C₂H₅)", "eV": {"r²SCAN+rVV10": 0.99, "HSE06-D3(BJ)": 0.99, "rev-vdW-DF2": 1.02, "RPBE": 1.35, "ωB97M-V": 1.0}, "agreement": "The 4 methods with dispersion agree on the sign, and span 0.03 eV, or 3% of r²SCAN+rVV10's value. RPBE, without dispersion, has the same sign as r²SCAN+rVV10."}, {"quantity": "energy of the whole removal from this site by that reagent", "definition": "[the starting surface] + 2 Zn(C₂H₅)₂ → [the surface without its Zr atom and 4 F] + ZrF₂(C₂H₅)₂ + 2 ZnF(C₂H₅)", "eV": {"r²SCAN+rVV10": 4.43, "HSE06-D3(BJ)": 3.89, "rev-vdW-DF2": 3.58, "RPBE": 1.66, "ωB97M-V": 4.52}, "agreement": "The 4 methods with dispersion agree on the sign, and span 0.94 eV, or 21% of r²SCAN+rVV10's value. RPBE, without dispersion, has the same sign as r²SCAN+rVV10."}], "notes": ["HSE06-D3(BJ), rev-vdW-DF2 and above all RPBE put the prepared surface below the rebuilt one, which shifts their values wherever only one side is rebuilt.", "In the search for the surface with 1 C₂H₅ on its Zr atom and 1 F fewer, the learned potential met a form 1.28 eV below its own lowest, in which a ligand broke up or bonded to another atom than a metal's, and which DFT didn't calculate. That potential is unreliable where electrons pass to such a metal: it put a hydride on ZrF₄ 2.2 eV lower with its H moved to an F, which in r²SCAN+rVV10 is 2.7 eV higher.", "In the search for the surface with 2 C₂H₅ on its Zr atom and 2 F fewer, the learned potential met a form 3.00 eV below its own lowest, in which a ligand broke up or bonded to another atom than a metal's, and which DFT didn't calculate. That potential is unreliable where electrons pass to such a metal: it put a hydride on ZrF₄ 2.2 eV lower with its H moved to an F, which in r²SCAN+rVV10 is 2.7 eV higher.", "With 2 C₂H₅, a form with a ligand on a neighbouring atom may lie lower."], "states": {"about": "All of these are r²SCAN+rVV10's, unless a key names another method. An atom's number is its place in the cell, and a bonded neighbour is any atom within about 1.3 times the sum of the covalent radii. A slab's gap and edges are those of the whole thin slab at its k-points, surface states and underside included, so they aren't the material's own. Where a molecule has no bound empty level, its LUMO is a state of its box. The dipole is the whole cell's, and is positive where its positive end is on top. Numbers differ from state to state. Positions are those of the reacting atom, its ligands and their bonded neighbours, or of the atoms around a vacancy, with the vacuum along +z.", "each": [{"state": "the starting surface", "formula": "Zr₃₃F₁₃₂", "other_starts_relaxed_by_dft_lie_higher_by_eV": [0.06], "bonded_neighbours_Å": {"Zr161": "F164 1.88, F146 2.00, F165 2.04, F162 2.07, F141 2.07, F163 2.08"}, "bonds_that_tie_it_to_the_surface_Å": {"Zr161": [2.0, 2.04, 2.07, 2.07, 2.08]}, "bader_charges_e": {"Zr161": 2.88}, "gap_eV": {"r²SCAN+rVV10": 5.35, "HSE06-D3(BJ)": 6.89}, "band_edges_from_the_vacuum_eV": {"r²SCAN+rVV10": {"highest_filled": -10.2, "lowest_empty": -4.84}, "HSE06-D3(BJ)": {"highest_filled": -11.37, "lowest_empty": -4.48}}, "dipole_e_Å": 0.36, "positions_Å": "F141 9.02 8.54 17.37; F146 10.94 7.50 18.76; Zr161 9.47 8.69 19.39; F162 7.69 9.72 19.18; F163 10.50 10.39 18.79; F164 9.75 8.88 21.24; F165 8.31 7.00 19.41"}, {"state": "the surface with 1 C₂H₅ on its Zr atom and 1 F fewer", "formula": "Zr₃₃C₂H₅F₁₃₁", "other_starts_relaxed_by_dft_lie_higher_by_eV": [0.28, 0.38, 0.72], "bonded_neighbours_Å": {"Zr161": "F162 1.90, F146 2.08, F141 2.15, F164 2.16, F163 2.27, C165 2.18, C166 2.59, H169 2.19"}, "bonds_that_tie_it_to_the_surface_Å": {"Zr161": [2.08, 2.15, 2.16, 2.27]}, "ligands'_bonds_to_metal_atoms_Å": ["C₂H₅: C165–Zr161 2.18, C166–Zr161 2.59, H169–Zr161 2.19"], "rise_from_its_starting_place_Å": 0.41, "bader_charges_e": {"Zr161": 2.6, "C165": -0.37, "sum over the ligands": -0.32}, "gap_eV": {"r²SCAN+rVV10": 1.98, "HSE06-D3(BJ)": 2.94}, "dipole_e_Å": 0.4}, {"state": "the surface with 2 C₂H₅ on its Zr atom and 2 F fewer", "formula": "Zr₃₃C₄H₁₀F₁₃₀", "other_starts_relaxed_by_dft_lie_higher_by_eV": [0.25, 0.91, 0.97], "bonded_neighbours_Å": {"Zr161": "F146 2.11, F141 2.17, F163 2.22, F162 2.28, C164 2.19, C171 2.20, C165 2.60, C172 2.62, H168 2.20, H175 2.21"}, "bonds_that_tie_it_to_the_surface_Å": {"Zr161": [2.11, 2.17, 2.22, 2.28]}, "ligands'_bonds_to_metal_atoms_Å": ["C₂H₅: C164–Zr161 2.19, C165–Zr161 2.60, H168–Zr161 2.20", "C₂H₅: C171–Zr161 2.20, C172–Zr161 2.62, H175–Zr161 2.21"], "rise_from_its_starting_place_Å": 0.42, "bader_charges_e": {"Zr161": 2.4, "C164": -0.39, "C171": -0.38, "sum over the ligands": -0.74}, "gap_eV": {"r²SCAN+rVV10": 1.74, "HSE06-D3(BJ)": 2.68}, "band_edges_from_the_vacuum_eV": {"r²SCAN+rVV10": {"highest_filled": -6.17, "lowest_empty": -4.43}, "HSE06-D3(BJ)": {"highest_filled": -6.76, "lowest_empty": -4.09}}, "dipole_e_Å": 0.72, "positions_Å": "F141 8.02 9.72 18.67; F146 10.70 7.62 18.41; Zr161 9.60 8.77 19.81; F162 10.66 10.55 18.84; F163 8.32 7.04 19.26; C164 11.31 8.82 21.19; C165 11.12 7.33 21.36; H166 11.22 9.39 22.11; H167 12.23 9.07 20.67; H168 10.21 6.91 20.82; H169 10.92 7.03 22.39; H170 11.93 6.74 20.95; C171 8.29 8.86 21.57; C172 8.46 10.37 21.53; H173 8.63 8.40 22.49; H174 7.28 8.54 21.34; H175 9.19 10.73 20.75; H176 8.89 10.78 22.44; H177 7.55 10.90 21.28"}, {"state": "C₂H₆", "formula": "C₂H₆", "bonded_neighbours_Å": {"H1": "C2 1.09"}, "bader_charges_e": {"H1": -0.02, "C2": 0.06}}, {"state": "HF", "formula": "HF", "bonded_neighbours_Å": {"H1": "F2 0.92"}, "bader_charges_e": {"H1": 0.72, "F2": -0.72}}, {"state": "the surface without its Zr atom and 4 F", "formula": "Zr₃₂F₁₂₈", "other_starts_relaxed_by_dft_lie_higher_by_eV": [0.28], "bonded_neighbours_Å": {"F141": "Zr21 1.88", "F160": "Zr23 1.87", "Zr21": "F141 1.88, F142 1.91, F114 2.12, F111 2.14, F127 2.17, F110 2.21, F128 2.25", "Zr30": "F147 1.87, F128 2.02, F117 2.04, F134 2.04, F139 2.05, F109 2.12", "Zr26": "F148 1.87, F118 2.07, F122 2.08, F120 2.08, F125 2.10, F126 2.15, F121 2.20", "Zr22": "8 F at 2.07 to 2.14"}, "gap_eV": {"r²SCAN+rVV10": 5.56, "HSE06-D3(BJ)": 7.06}, "dipole_e_Å": 0.02, "positions_Å": "Zr21 5.99 9.62 17.95; Zr22 8.85 8.41 15.14; Zr26 12.36 7.21 17.04; Zr30 7.30 5.73 17.91; F141 6.92 10.15 19.50; F160 11.33 11.30 18.92"}, {"state": "ZrF₂(C₂H₅)₂", "formula": "ZrC₄H₁₀F₂", "other_starts_relaxed_by_dft_lie_higher_by_eV": [0.01], "bonded_neighbours_Å": {"Zr1": "F2 1.91, F3 1.91, C4 2.21, C11 2.22, C5 2.73, C12 2.89"}, "bader_charges_e": {"Zr1": 2.42, "F2": -0.71, "F3": -0.71, "C4": -0.44, "C11": -0.44}, "homo_lumo_gap_eV": {"r²SCAN+rVV10": 4.39, "HSE06-D3(BJ)": 5.4}, "positions_Å": "Zr1 8.01 10.14 8.03; F2 7.11 11.75 8.52; F3 7.89 9.77 6.16; C4 10.10 10.39 8.71; C5 9.66 10.47 10.18; H6 10.66 11.27 8.40; H7 10.70 9.50 8.51; H8 9.57 11.50 10.52; H9 10.33 9.94 10.87; H10 8.67 10.00 10.38; C11 7.13 8.31 8.94; C12 8.34 7.37 8.82; H13 6.75 8.36 9.96; H14 6.31 7.97 8.30; H15 9.08 7.56 9.60; H16 8.06 6.32 8.89; H17 8.86 7.47 7.86"}, {"state": "ZrF₄", "formula": "ZrF₄", "bonded_neighbours_Å": {"Zr1": "F5 1.90, F3 1.90, F2 1.90, F4 1.90"}, "bader_charges_e": {"Zr1": 2.75, "F5": -0.69}}, {"state": "Zn(C₂H₅)₂", "formula": "ZnC₄H₁₀", "bonded_neighbours_Å": {"Zn1": "C2 1.93, C9 1.93"}, "bader_charges_e": {"Zn1": 0.78, "C9": -0.31}}, {"state": "ZnF(C₂H₅)", "formula": "ZnC₂H₅F", "bonded_neighbours_Å": {"Zn1": "F2 1.74, C3 1.90"}, "bader_charges_e": {"Zn1": 0.99, "F2": -0.72, "C3": -0.27}}]}, "run_times": ["r²SCAN+rVV10 relaxation in our DFT code, with the learned potential PET-MAD choosing the steps, 14 runs (160 to 177 atoms): 61 to 1,481 s each on 16 vCPUs (AMD EPYC, AMD EPYC 9755, Intel Xeon).", "r²SCAN+rVV10 single point in our DFT code, with a search for lower electronic states, 14 runs (160 to 177 atoms): 142 to 577 s each on 16 vCPUs (AMD EPYC, AMD EPYC 9755, Intel Xeon, Intel Xeon 6975P-C).", "search for low forms with the learned potential PET-MAD and D3(BJ), 7 runs (160 to 177 atoms): 2,182 to 4,921 s each on 16 vCPUs (AMD EPYC, Intel Xeon).", "search for low forms with the learned potential PET-MAD and D3(BJ) (165 atoms): 3,458 s on 32 vCPUs (AMD EPYC).", "rev-vdW-DF2 single point in our DFT code, with a search for lower electronic states, 5 runs (160 to 177 atoms): 96 to 425 s each on 16 vCPUs (AMD EPYC, AMD EPYC 9755, Intel Xeon).", "RPBE single point in our DFT code, with a search for lower electronic states, 5 runs (160 to 177 atoms): 77 to 258 s each on 16 vCPUs (AMD EPYC, AMD EPYC 9755, Intel Xeon).", "HSE06-D3(BJ) single point in our DFT code, with a search for lower electronic states, 3 runs (165 to 177 atoms): 23 to 31 s each on one H100.", "ωB97M-V single point in our DFT code, with a search for lower electronic states, 3 runs (165 to 177 atoms): 78 to 87 s each on one H100.", "search for a molecule's low forms with the learned potential OrbMol-v2, 6 runs (2 to 17 atoms): 11 to 90 s each on 8 vCPUs (AMD EPYC, Intel Xeon).", "r²SCAN+rVV10 relaxation of a molecule in our DFT code, with the learned potential OrbMol-v2 choosing the steps, 7 runs (2 to 17 atoms): 12 to 201 s each on 16 vCPUs (AMD EPYC, Intel Xeon).", "r²SCAN+rVV10 single point of a molecule in our DFT code, with a search for lower electronic states, 7 runs (2 to 17 atoms): 32 to 139 s each on 8 vCPUs (AMD EPYC, Intel Xeon).", "rev-vdW-DF2 single point of a molecule in our DFT code, with a search for lower electronic states, 6 runs (2 to 17 atoms): 18 to 72 s each on 8 vCPUs (AMD EPYC, Intel Xeon).", "RPBE single point of a molecule in our DFT code, with a search for lower electronic states, 6 runs (2 to 17 atoms): 9 to 41 s each on 8 vCPUs (AMD EPYC, Intel Xeon).", "HSE06-D3(BJ) single point of a molecule in our DFT code, with a search for lower electronic states, 2 runs (2 to 8 atoms): 19 to 24 s each on 8 vCPUs (AMD EPYC).", "ωB97M-V single point of a molecule in our DFT code, with a search for lower electronic states, 2 runs (2 to 8 atoms): 65 to 66 s each on 8 vCPUs (AMD EPYC).", "HSE06-D3(BJ) single point in our DFT code, with a search for lower electronic states, 2 runs (160 atoms): 21 to 22 s each on one H200.", "ωB97M-V single point in our DFT code, with a search for lower electronic states, 2 runs (160 atoms): 59 to 61 s each on one H200.", "HSE06-D3(BJ) single point of a molecule in our DFT code, with a search for lower electronic states (17 atoms): 41 s on 16 vCPUs (AMD EPYC).", "ωB97M-V single point of a molecule in our DFT code, with a search for lower electronic states (17 atoms): 237 s on 16 vCPUs (Intel Xeon).", "HSE06-D3(BJ) single point of a molecule in our DFT code, with a search for lower electronic states, 3 runs (5 to 15 atoms): 10 to 13 s each on one H200.", "ωB97M-V single point of a molecule in our DFT code, with a search for lower electronic states, 3 runs (5 to 15 atoms): 14 to 20 s each on one H200.", "r²SCAN+rVV10 single point of the bulk crystal in our DFT code, with a search for lower electronic states (30 atoms): 18 s on 16 vCPUs (AMD EPYC).", "rev-vdW-DF2 single point of the bulk crystal in our DFT code, with a search for lower electronic states (30 atoms): 11 s on 16 vCPUs (AMD EPYC).", "RPBE single point of the bulk crystal in our DFT code, with a search for lower electronic states (30 atoms): 10 s on 16 vCPUs (AMD EPYC).", "HSE06-D3(BJ) single point of the bulk crystal in our DFT code, with a search for lower electronic states (30 atoms): 23 s on one H200.", "ωB97M-V single point of the bulk crystal in our DFT code, with a search for lower electronic states (30 atoms): 36 s on one H200."]}